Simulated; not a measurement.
{"material": "amorphous Nb₀.₉In₀.₁O₂.₄ on 4H-SiC", "family": "amorphous insulators on GaN and silicon carbide", "design": {"channel": "4H-SiC", "host": "Nb", "guest": "In", "share": 0.1, "nitrogen": 0}, "what": "one periodic stack of amorphous Nb₀.₉In₀.₁O₂.₄ and 4H-SiC(0001), with two interfaces", "formula": "In3Nb25C120H24O79Si120", "method": "Quenched from the melt with the learned potential PET-MAD, and partly relaxed in r²SCAN with the channel's inner planes held. The barriers use this stack's line-up, HSE06 edges for the channel, and dielectric-dependent PBE0 edges for the vibrating glass. The channel is two mirrored halves, whose backs are capped with hydrogen and face each other across a gap.", "check_against_measurements": {"summary": "Barriers for holes were compared with 18 photoemission values from three groups, mostly of simple oxides on GaN. A change of insulator within one group's values was 0.63 eV off, against 1.03 eV for predicting no change, but among the metal oxides alone it was hardly better than predicting no change. Barriers for electrons failed the same check (1.6 eV off, no better than no change), and oxynitrides, the interface's own dipole and the other properties are unchecked.", "properties": {"barrier for holes": {"bar": "missed, with an error in a change of 0.63 eV, where 0.5 was allowed and predicting no change gives 1.03", "least_change_taken_as_resolved": "0.65 eV"}}, "failed": {"barrier for electrons": "an error in a change of 1.63 eV, against a bar of 0.50 and 1.60 for predicting no change"}}, "known_limit": "Against 12 measured cases on GaN and SiC, ten of this method's conduction edges were within about 0.8 eV, as often high as low. MgO's was about 3 eV too low, and that of an oxide of Al and Ti 1.5 eV too high. So a change in the barrier for electrons between insulators was no better than predicting none.", "caveats": ["By our own rule, a cell is partly crystallised if its cations' strongest Bragg peak is over half a perfect crystal's. Glassy ones have 0.15 to 0.4 of it, and some lie between.", "The hybrid's gaps of these glasses can miss those of real films by about 2 eV either way. Silica's is 9.9 eV against a measured 8.9 (Afanas'ev and Stesmans, 2000), and MgO's barriers on GaN are 2.3 eV for holes and 0.1 for electrons, against a measured 1.2 and 2.8 (Supardan and colleagues, 2019)."], "quench_ps": 14.4, "partly_crystallised": false, "strongest_bragg_peak_of_the_cations": 0.348, "barriers_ev": {"electrons": -0.436, "holes": 2.531}, "r2scan_gap_at_one_k_point_ev": 1.998, "largest_force_left_ev_angstrom": 0.103, "structure_from_learned_potential": {"lattice_angstrom": [[9.228, 5.328, 0.0], [-9.228, 5.328, 0.0], [0.0, 0.0, 48.111]], "sites_fractional": [["Si", 0.9987, 0.503, 0.5686], ["Si", 0.1655, 0.8359, 0.5683], ["Si", 0.9994, 0.0005, 0.5689], ["Si", 0.1674, 0.3375, 0.5713], ["Si", 0.3279, 0.6666, 0.5694], ["Si", 0.3323, 0.1678, 0.5695], ["Si", 0.4956, 0.5013, 0.5712], ["Si", 0.6669, 0.8382, 0.5704], ["Si", 0.4953, 0.0022, 0.5704], ["Si", 0.6681, 0.3352, 0.5714], ["Si", 0.8341, 0.6715, 0.57], ["Si", 0.8299, 0.1622, 0.5679], ["C", 0.1641, 0.6685, 0.5558], ["C", 0.3316, 0.0019, 0.5559], ["C", 0.1662, 0.17, 0.5574], ["C", 0.3317, 0.5018, 0.5566], ["C", 0.4976, 0.8351, 0.5577], ["C", 0.5007, 0.3359, 0.5581], ["C", 0.6643, 0.6681, 0.5581], ["C", 0.8331, 0.9992, 0.5556], ["C", 0.664, 0.1669, 0.5569], ["C", 0.8316, 0.5024, 0.557], ["C", 0.9996, 0.835, 0.5557], ["C", 0.9986, 0.334, 0.5572], ["Si", 0.1662, 0.6669, 0.5169], ["Si", 0.3332, 0.0004, 0.5171], ["Si", 0.1667, 0.1676, 0.5177], ["Si", 0.3331, 0.5001, 0.5176], ["Si", 0.4997, 0.8337, 0.5179], ["Si", 0.5003, 0.334, 0.5181], ["Si", 0.6659, 0.6667, 0.5181], ["Si", 0.8332, 0.9995, 0.5169], ["Si", 0.6657, 0.1666, 0.5175], ["Si", 0.8327, 0.5003, 0.5176], ["Si", 0.9999, 0.8335, 0.517], ["Si", 0.0002, 0.3336, 0.5175], ["C", 0.1667, 0.5, 0.5043], ["C", 0.3333, 0.8333, 0.5043], ["C", 0.1667, 1.0, 0.5043], ["C", 0.3333, 0.3333, 0.5043], ["C", 0.5, 0.6667, 0.5043], ["C", 0.5, 0.1667, 0.5043], ["C", 0.6667, 0.5, 0.5043], ["C", 0.8333, 0.8333, 0.5043], ["C", 0.6667, 1.0, 0.5043], ["C", 0.8333, 0.3333, 0.5043], ["C", 0.0, 0.6667, 0.5043], ["C", 0.0, 0.1667, 0.5043], ["Si", 0.1667, 0.5, 0.4649], ["Si", 0.3333, 0.8333, 0.4649], ["Si", 0.1667, 1.0, 0.4649], ["Si", 0.3333, 0.3333, 0.4649], ["Si", 0.5, 0.6667, 0.4649], ["Si", 0.5, 0.1667, 0.4649], ["Si", 0.6667, 0.5, 0.4649], ["Si", 0.8333, 0.8333, 0.4649], ["Si", 0.6667, 1.0, 0.4649], ["Si", 0.8333, 0.3333, 0.4649], ["Si", 0.0, 0.6667, 0.4649], ["Si", 0.0, 0.1667, 0.4649], ["C", 0.1667, 0.6667, 0.4518], ["C", 0.3333, 0.0, 0.4518], ["C", 0.1667, 0.1667, 0.4518], ["C", 0.3333, 0.5, 0.4518], ["C", 0.5, 0.8333, 0.4518], ["C", 0.5, 0.3333, 0.4518], ["C", 0.6667, 0.6667, 0.4518], ["C", 0.8333, 0.0, 0.4518], ["C", 0.6667, 0.1667, 0.4518], ["C", 0.8333, 0.5, 0.4518], ["C", 0.0, 0.8333, 0.4518], ["C", 0.0, 0.3333, 0.4518], ["Si", 0.1667, 0.6667, 0.4126], ["Si", 0.3333, 0.0, 0.4126], ["Si", 0.1667, 0.1667, 0.4126], ["Si", 0.3333, 0.5, 0.4126], ["Si", 0.5, 0.8333, 0.4126], ["Si", 0.5, 0.3333, 0.4126], ["Si", 0.6667, 0.6667, 0.4126], ["Si", 0.8333, 0.0, 0.4126], ["Si", 0.6667, 0.1667, 0.4126], ["Si", 0.8333, 0.5, 0.4126], ["Si", 0.0, 0.8333, 0.4126], ["Si", 0.0, 0.3333, 0.4126], ["C", 1.0, 0.5, 0.3996], ["C", 0.1667, 0.8333, 0.3996], ["C", 0.0, 0.0, 0.3996], ["C", 0.1667, 0.3333, 0.3996], ["C", 0.3333, 0.6667, 0.3996], ["C", 0.3333, 0.1667, 0.3996], ["C", 0.5, 0.5, 0.3996], ["C", 0.6667, 0.8333, 0.3996], ["C", 0.5, 1.0, 0.3996], ["C", 0.6667, 0.3333, 0.3996], ["C", 0.8333, 0.6667, 0.3996], ["C", 0.8333, 0.1667, 0.3996], ["Si", 1.0, 0.5, 0.3603], ["Si", 0.1667, 0.8333, 0.3603], ["Si", 0.0, 0.0, 0.3603], ["Si", 0.1667, 0.3333, 0.3603], ["Si", 0.3333, 0.6667, 0.3603], ["Si", 0.3333, 0.1667, 0.3603], ["Si", 0.5, 0.5, 0.3603], ["Si", 0.6667, 0.8333, 0.3603], ["Si", 0.5, 1.0, 0.3603], ["Si", 0.6667, 0.3333, 0.3603], ["Si", 0.8333, 0.6667, 0.3603], ["Si", 0.8333, 0.1667, 0.3603], ["C", 0.1667, 0.6667, 0.3472], ["C", 0.3333, 0.0, 0.3472], ["C", 0.1667, 0.1667, 0.3472], ["C", 0.3333, 0.5, 0.3472], ["C", 0.5, 0.8333, 0.3472], ["C", 0.5, 0.3333, 0.3472], ["C", 0.6667, 0.6667, 0.3472], ["C", 0.8333, 0.0, 0.3472], ["C", 0.6667, 0.1667, 0.3472], ["C", 0.8333, 0.5, 0.3472], ["C", 0.0, 0.8333, 0.3472], ["C", 0.0, 0.3333, 0.3472], ["H", 0.1667, 0.6667, 0.3249], ["H", 0.3333, 0.0, 0.3249], ["H", 0.1667, 0.1667, 0.3249], ["H", 0.3333, 0.5, 0.3249], ["H", 0.5, 0.8333, 0.3249], ["H", 0.5, 0.3333, 0.3249], ["H", 0.6667, 0.6667, 0.3249], ["H", 0.8333, 0.0, 0.3249], ["H", 0.6667, 0.1667, 0.3249], ["H", 0.8333, 0.5, 0.3249], ["H", 0.0, 0.8333, 0.3249], ["H", 0.0, 0.3333, 0.3249], ["Si", 0.9947, 0.4993, 0.9979], ["Si", 0.1679, 0.8367, 0.9995], ["Si", 0.0012, 0.9994, 0.0014], ["Si", 0.1699, 0.3342, 0.9997], ["Si", 0.3314, 0.6593, 0.9963], ["Si", 0.3309, 0.1662, 0.0012], ["Si", 0.502, 0.5055, 0.0015], ["Si", 0.6736, 0.8446, 0.0002], ["Si", 0.501, 0.0112, 0.9972], ["Si", 0.6649, 0.3381, 0.0013], ["Si", 0.8349, 0.6656, 0.0], ["Si", 0.8371, 0.17, 0.9999], ["C", 0.1663, 0.6659, 0.0104], ["C", 0.3341, 0.0011, 0.0134], ["C", 0.1656, 0.1673, 0.0136], ["C", 0.3332, 0.5004, 0.0136], ["C", 0.4984, 0.8364, 0.0097], ["C", 0.4976, 0.3349, 0.0139], ["C", 0.6707, 0.6731, 0.0131], ["C", 0.8378, 0.0057, 0.0142], ["C", 0.6694, 0.1706, 0.0125], ["C", 0.8336, 0.5012, 0.0138], ["C", 0.0003, 0.8327, 0.0134], ["C", 0.0031, 0.3375, 0.0119], ["Si", 0.1668, 0.6662, 0.051], ["Si", 0.3338, 0.9998, 0.0522], ["Si", 0.1665, 0.167, 0.0526], ["Si", 0.333, 0.5003, 0.0523], ["Si", 0.4988, 0.8337, 0.0508], ["Si", 0.4993, 0.3335, 0.0527], ["Si", 0.6676, 0.6681, 0.0523], ["Si", 0.8341, 0.001, 0.0528], ["Si", 0.6669, 0.1668, 0.0519], ["Si", 0.8338, 0.5003, 0.0525], ["Si", 1.0, 0.833, 0.0524], ["Si", 0.0007, 0.3345, 0.0517], ["C", 0.1667, 0.5, 0.0653], ["C", 0.3333, 0.8333, 0.0653], ["C", 0.1667, 1.0, 0.0653], ["C", 0.3333, 0.3333, 0.0653], ["C", 0.5, 0.6667, 0.0653], ["C", 0.5, 0.1667, 0.0653], ["C", 0.6667, 0.5, 0.0653], ["C", 0.8333, 0.8333, 0.0653], ["C", 0.6667, 1.0, 0.0653], ["C", 0.8333, 0.3333, 0.0653], ["C", 0.0, 0.6667, 0.0653], ["C", 0.0, 0.1667, 0.0653], ["Si", 0.1667, 0.5, 0.1047], ["Si", 0.3333, 0.8333, 0.1047], ["Si", 0.1667, 1.0, 0.1047], ["Si", 0.3333, 0.3333, 0.1047], ["Si", 0.5, 0.6667, 0.1047], ["Si", 0.5, 0.1667, 0.1047], ["Si", 0.6667, 0.5, 0.1047], ["Si", 0.8333, 0.8333, 0.1047], ["Si", 0.6667, 1.0, 0.1047], ["Si", 0.8333, 0.3333, 0.1047], ["Si", 0.0, 0.6667, 0.1047], ["Si", 0.0, 0.1667, 0.1047], ["C", 0.1667, 0.6667, 0.1178], ["C", 0.3333, 0.0, 0.1178], ["C", 0.1667, 0.1667, 0.1178], ["C", 0.3333, 0.5, 0.1178], ["C", 0.5, 0.8333, 0.1178], ["C", 0.5, 0.3333, 0.1178], ["C", 0.6667, 0.6667, 0.1178], ["C", 0.8333, 0.0, 0.1178], ["C", 0.6667, 0.1667, 0.1178], ["C", 0.8333, 0.5, 0.1178], ["C", 0.0, 0.8333, 0.1178], ["C", 0.0, 0.3333, 0.1178], ["Si", 0.1667, 0.6667, 0.157], ["Si", 0.3333, 0.0, 0.157], ["Si", 0.1667, 0.1667, 0.157], ["Si", 0.3333, 0.5, 0.157], ["Si", 0.5, 0.8333, 0.157], ["Si", 0.5, 0.3333, 0.157], ["Si", 0.6667, 0.6667, 0.157], ["Si", 0.8333, 0.0, 0.157], ["Si", 0.6667, 0.1667, 0.157], ["Si", 0.8333, 0.5, 0.157], ["Si", 0.0, 0.8333, 0.157], ["Si", 0.0, 0.3333, 0.157], ["C", 1.0, 0.5, 0.17], ["C", 0.1667, 0.8333, 0.17], ["C", 0.0, 0.0, 0.17], ["C", 0.1667, 0.3333, 0.17], ["C", 0.3333, 0.6667, 0.17], ["C", 0.3333, 0.1667, 0.17], ["C", 0.5, 0.5, 0.17], ["C", 0.6667, 0.8333, 0.17], ["C", 0.5, 1.0, 0.17], ["C", 0.6667, 0.3333, 0.17], ["C", 0.8333, 0.6667, 0.17], ["C", 0.8333, 0.1667, 0.17], ["Si", 1.0, 0.5, 0.2093], ["Si", 0.1667, 0.8333, 0.2093], ["Si", 0.0, 0.0, 0.2093], ["Si", 0.1667, 0.3333, 0.2093], ["Si", 0.3333, 0.6667, 0.2093], ["Si", 0.3333, 0.1667, 0.2093], ["Si", 0.5, 0.5, 0.2093], ["Si", 0.6667, 0.8333, 0.2093], ["Si", 0.5, 1.0, 0.2093], ["Si", 0.6667, 0.3333, 0.2093], ["Si", 0.8333, 0.6667, 0.2093], ["Si", 0.8333, 0.1667, 0.2093], ["C", 0.1667, 0.6667, 0.2224], ["C", 0.3333, 0.0, 0.2224], ["C", 0.1667, 0.1667, 0.2224], ["C", 0.3333, 0.5, 0.2224], ["C", 0.5, 0.8333, 0.2224], ["C", 0.5, 0.3333, 0.2224], ["C", 0.6667, 0.6667, 0.2224], ["C", 0.8333, 0.0, 0.2224], ["C", 0.6667, 0.1667, 0.2224], ["C", 0.8333, 0.5, 0.2224], ["C", 0.0, 0.8333, 0.2224], ["C", 0.0, 0.3333, 0.2224], ["H", 0.1667, 0.6667, 0.2447], ["H", 0.3333, 0.0, 0.2447], ["H", 0.1667, 0.1667, 0.2447], ["H", 0.3333, 0.5, 0.2447], ["H", 0.5, 0.8333, 0.2447], ["H", 0.5, 0.3333, 0.2447], ["H", 0.6667, 0.6667, 0.2447], ["H", 0.8333, 0.0, 0.2447], ["H", 0.6667, 0.1667, 0.2447], ["H", 0.8333, 0.5, 0.2447], ["H", 0.0, 0.8333, 0.2447], ["H", 0.0, 0.3333, 0.2447], ["Nb", 0.3759, 0.2488, 0.7937], ["O", 0.8516, 0.6958, 0.6037], ["O", 0.4498, 0.7115, 0.8566], ["O", 0.3323, 0.155, 0.6037], ["O", 0.2772, 0.4515, 0.9021], ["Nb", 0.3345, 0.4888, 0.6323], ["O", 0.6734, 0.2951, 0.9208], ["O", 0.7996, 0.8903, 0.9172], ["O", 0.8301, 0.6512, 0.966], ["Nb", 0.1563, 0.6647, 0.6308], ["O", 0.7141, 0.9519, 0.8633], ["O", 0.9341, 0.8687, 0.8702], ["O", 0.4831, 0.5517, 0.7434], ["O", 0.4595, 0.4367, 0.8575], ["Nb", 0.3622, 0.4416, 0.7089], ["O", 0.9857, 0.9047, 0.7953], ["O", 0.1605, 0.979, 0.6456], ["O", 0.5699, 0.3262, 0.8174], ["O", 0.5405, 0.9071, 0.7054], ["O", 0.2155, 0.1708, 0.8158], ["O", 0.4036, 0.0836, 0.7854], ["O", 0.0283, 0.1885, 0.7773], ["O", 0.6812, 0.3373, 0.6052], ["Nb", 0.7675, 0.9998, 0.6351], ["O", 0.7458, 0.8197, 0.752], ["O", 0.8519, 0.1645, 0.966], ["O", 0.9261, 0.545, 0.9036], ["O", 0.1667, 0.8375, 0.6029], ["O", 0.4971, 0.6473, 0.9207], ["Nb", 0.8948, 0.0244, 0.8783], ["Nb", 0.4332, 0.7855, 0.677], ["Nb", 0.4864, 0.203, 0.9397], ["O", 0.1852, 0.3318, 0.9653], ["Nb", 0.8513, 0.676, 0.8858], ["O", 0.3334, 0.0474, 0.9191], ["Nb", 0.897, 0.0577, 0.9392], ["O", 0.0376, 0.9873, 0.7411], ["O", 0.18, 0.351, 0.6051], ["In", 0.7103, 0.0875, 0.7221], ["O", 0.2974, 0.2477, 0.7604], ["In", 0.6809, 0.7014, 0.9443], ["O", 0.4766, 0.0087, 0.6044], ["In", 0.8448, 0.3278, 0.6253], ["O", 0.8952, 0.1571, 0.9067], ["O", 0.592, 0.1889, 0.7122], ["Nb", 0.3359, 0.4619, 0.9396], ["O", 0.5136, 0.3878, 0.7055], ["Nb", 0.2089, 0.8126, 0.728], ["O", 0.7981, 0.5612, 0.8526], ["Nb", 0.9072, 0.8052, 0.7611], ["Nb", 0.5853, 0.6466, 0.7738], ["O", 0.3143, 0.8136, 0.7591], ["O", 0.923, 0.1556, 0.7217], ["O", 0.4253, 0.3426, 0.9295], ["O", 0.7905, 0.9878, 0.8115], ["Nb", 0.1456, 0.9627, 0.9356], ["Nb", 0.9749, 0.8441, 0.6304], ["O", 0.9596, 0.4839, 0.964], ["Nb", 0.6149, 0.5001, 0.8329], ["O", 0.197, 0.399, 0.7289], ["O", 0.9954, 0.989, 0.6028], ["Nb", 0.9975, 0.0796, 0.8084], ["Nb", 0.822, 0.4758, 0.9361], ["O", 0.2947, 0.0017, 0.7168], ["O", 0.4713, 0.4673, 0.7972], ["O", 0.2427, 0.212, 0.7069], ["O", 0.0251, 0.8108, 0.9144], ["O", 0.6528, 0.3518, 0.9678], ["O", 0.6654, 0.6701, 0.8782], ["O", 0.1632, 0.8518, 0.9659], ["O", 0.9989, 0.1384, 0.848], ["O", 0.0133, 0.7285, 0.7397], ["O", 0.5058, 0.0559, 0.9644], ["O", 0.8561, 0.8952, 0.6513], ["O", 0.6045, 0.9413, 0.6545], ["O", 0.0057, 0.9964, 0.967], ["O", 0.4234, 0.6288, 0.6969], ["O", 0.3234, 0.1568, 0.9675], ["O", 0.0781, 0.088, 0.9203], ["O", 0.4755, 0.4976, 0.6052], ["Nb", 0.3456, 0.0313, 0.6303], ["O", 0.8515, 0.1889, 0.6526], ["O", 0.3335, 0.3993, 0.6646], ["Nb", 0.6097, 0.8507, 0.8289], ["O", 0.5192, 0.7767, 0.7885], ["O", 0.7585, 0.6228, 0.7771], ["O", 0.1623, 0.5197, 0.6489], ["O", 0.0058, 0.6881, 0.6464], ["Nb", 0.433, 0.1903, 0.6994], ["Nb", 0.4738, 0.954, 0.7822], ["O", 0.6372, 0.0583, 0.7629], ["O", 0.6808, 0.8646, 0.6039], ["O", 0.7072, 0.8751, 0.9668], ["Nb", 0.461, 0.587, 0.8817], ["O", 0.3204, 0.6175, 0.9633], ["O", 0.315, 0.838, 0.6487], ["O", 0.6525, 0.6947, 0.8204], ["O", 0.8245, 0.1491, 0.6018], ["O", 0.2412, 0.726, 0.6985], ["O", 0.0015, 0.51, 0.6033], ["Nb", 0.0964, 0.1848, 0.7365], ["O", 0.508, 0.5247, 0.9678], ["O", 0.7285, 0.5764, 0.9184], ["O", 0.5097, 0.9526, 0.8213], ["O", 0.4459, 0.1528, 0.6608], ["O", 0.2997, 0.6547, 0.603], ["O", 0.4552, 0.6741, 0.6466]]}, "structure_after_r2scan": {"lattice_angstrom": [[9.228, 5.328, 0.0], [-9.228, 5.328, 0.0], [0.0, 0.0, 48.111]], "sites_fractional": [["Si", 0.9991, 0.5006, 0.5689], ["Si", 0.1667, 0.8337, 0.5683], ["Si", 0.0005, 0.9988, 0.569], ["Si", 0.1681, 0.3354, 0.5712], ["Si", 0.3296, 0.6645, 0.5696], ["Si", 0.3332, 0.1654, 0.5697], ["Si", 0.497, 0.5, 0.5709], ["Si", 0.6676, 0.8365, 0.5701], ["Si", 0.4964, 1.0, 0.5699], ["Si", 0.6692, 0.3335, 0.5715], ["Si", 0.8354, 0.67, 0.57], ["Si", 0.8305, 0.1606, 0.5682], ["C", 0.1653, 0.6664, 0.5561], ["C", 0.3322, 0.0001, 0.5559], ["C", 0.1672, 0.1682, 0.5576], ["C", 0.3326, 0.5001, 0.5566], ["C", 0.4983, 0.833, 0.5576], ["C", 0.5012, 0.3342, 0.5583], ["C", 0.6655, 0.6667, 0.5581], ["C", 0.8343, 0.9982, 0.5557], ["C", 0.6651, 0.1656, 0.5568], ["C", 0.8327, 0.5011, 0.5571], ["C", 0.0009, 0.8337, 0.5558], ["C", 0.9991, 0.3323, 0.5574], ["Si", 0.1662, 0.6665, 0.517], ["Si", 0.3331, 0.0001, 0.517], ["Si", 0.1668, 0.1672, 0.5177], ["Si", 0.3332, 0.4998, 0.5175], ["Si", 0.4997, 0.8332, 0.5178], ["Si", 0.5005, 0.3336, 0.5181], ["Si", 0.6661, 0.6665, 0.518], ["Si", 0.8335, 0.9994, 0.517], ["Si", 0.6659, 0.1664, 0.5175], ["Si", 0.8329, 0.5001, 0.5176], ["Si", 0.0001, 0.8333, 0.517], ["Si", 0.0002, 0.3332, 0.5176], ["C", 0.1667, 0.5, 0.5043], ["C", 0.3333, 0.8333, 0.5043], ["C", 0.1667, 1.0, 0.5043], ["C", 0.3333, 0.3333, 0.5043], ["C", 0.5, 0.6667, 0.5043], ["C", 0.5, 0.1667, 0.5043], ["C", 0.6667, 0.5, 0.5043], ["C", 0.8333, 0.8333, 0.5043], ["C", 0.6667, 1.0, 0.5043], ["C", 0.8333, 0.3333, 0.5043], ["C", 0.0, 0.6667, 0.5043], ["C", 0.0, 0.1667, 0.5043], ["Si", 0.1667, 0.5, 0.4649], ["Si", 0.3333, 0.8333, 0.4649], ["Si", 0.1667, 1.0, 0.4649], ["Si", 0.3333, 0.3333, 0.4649], ["Si", 0.5, 0.6667, 0.4649], ["Si", 0.5, 0.1667, 0.4649], ["Si", 0.6667, 0.5, 0.4649], ["Si", 0.8333, 0.8333, 0.4649], ["Si", 0.6667, 1.0, 0.4649], ["Si", 0.8333, 0.3333, 0.4649], ["Si", 0.0, 0.6667, 0.4649], ["Si", 0.0, 0.1667, 0.4649], ["C", 0.1667, 0.6667, 0.4518], ["C", 0.3333, 0.0, 0.4518], ["C", 0.1667, 0.1667, 0.4518], ["C", 0.3333, 0.5, 0.4518], ["C", 0.5, 0.8333, 0.4518], ["C", 0.5, 0.3333, 0.4518], ["C", 0.6667, 0.6667, 0.4518], ["C", 0.8333, 0.0, 0.4518], ["C", 0.6667, 0.1667, 0.4518], ["C", 0.8333, 0.5, 0.4518], ["C", 0.0, 0.8333, 0.4518], ["C", 0.0, 0.3333, 0.4518], ["Si", 0.1667, 0.6667, 0.4126], ["Si", 0.3333, 0.0, 0.4126], ["Si", 0.1667, 0.1667, 0.4126], ["Si", 0.3333, 0.5, 0.4126], ["Si", 0.5, 0.8333, 0.4126], ["Si", 0.5, 0.3333, 0.4126], ["Si", 0.6667, 0.6667, 0.4126], ["Si", 0.8333, 0.0, 0.4126], ["Si", 0.6667, 0.1667, 0.4126], ["Si", 0.8333, 0.5, 0.4126], ["Si", 0.0, 0.8333, 0.4126], ["Si", 0.0, 0.3333, 0.4126], ["C", 1.0, 0.5, 0.3996], ["C", 0.1667, 0.8333, 0.3996], ["C", 0.0, 0.0, 0.3996], ["C", 0.1667, 0.3333, 0.3996], ["C", 0.3333, 0.6667, 0.3996], ["C", 0.3333, 0.1667, 0.3996], ["C", 0.5, 0.5, 0.3996], ["C", 0.6667, 0.8333, 0.3996], ["C", 0.5, 1.0, 0.3996], ["C", 0.6667, 0.3333, 0.3996], ["C", 0.8333, 0.6667, 0.3996], ["C", 0.8333, 0.1667, 0.3996], ["Si", 1.0, 0.5, 0.3603], ["Si", 0.1667, 0.8333, 0.3603], ["Si", 0.0, 0.0, 0.3603], ["Si", 0.1667, 0.3333, 0.3603], ["Si", 0.3333, 0.6667, 0.3603], ["Si", 0.3333, 0.1667, 0.3603], ["Si", 0.5, 0.5, 0.3603], ["Si", 0.6667, 0.8333, 0.3603], ["Si", 0.5, 1.0, 0.3603], ["Si", 0.6667, 0.3333, 0.3603], ["Si", 0.8333, 0.6667, 0.3603], ["Si", 0.8333, 0.1667, 0.3603], ["C", 0.1667, 0.6667, 0.3472], ["C", 0.3333, 0.0, 0.3472], ["C", 0.1667, 0.1667, 0.3472], ["C", 0.3333, 0.5, 0.3472], ["C", 0.5, 0.8333, 0.3472], ["C", 0.5, 0.3333, 0.3472], ["C", 0.6667, 0.6667, 0.3472], ["C", 0.8333, 0.0, 0.3472], ["C", 0.6667, 0.1667, 0.3472], ["C", 0.8333, 0.5, 0.3472], ["C", 0.0, 0.8333, 0.3472], ["C", 0.0, 0.3333, 0.3472], ["H", 0.1667, 0.6667, 0.3249], ["H", 0.3333, 0.0, 0.3249], ["H", 0.1667, 0.1667, 0.3249], ["H", 0.3333, 0.5, 0.3249], ["H", 0.5, 0.8333, 0.3249], ["H", 0.5, 0.3333, 0.3249], ["H", 0.6667, 0.6667, 0.3249], ["H", 0.8333, 0.0, 0.3249], ["H", 0.6667, 0.1667, 0.3249], ["H", 0.8333, 0.5, 0.3249], ["H", 0.0, 0.8333, 0.3249], ["H", 0.0, 0.3333, 0.3249], ["Si", 0.9938, 0.4959, 0.9985], ["Si", 0.1674, 0.8339, 0.0], ["Si", 0.0012, 0.9973, 0.0007], ["Si", 0.1692, 0.3316, 0.9997], ["Si", 0.3315, 0.6571, 0.9962], ["Si", 0.331, 0.1642, 0.0016], ["Si", 0.5006, 0.502, 0.0015], ["Si", 0.6721, 0.8409, 0.9999], ["Si", 0.4995, 0.0078, 0.9975], ["Si", 0.6639, 0.3353, 0.0014], ["Si", 0.8341, 0.6625, 0.0002], ["Si", 0.8356, 0.1661, 0.9997], ["C", 0.166, 0.6635, 0.0103], ["C", 0.3334, 0.9987, 0.0136], ["C", 0.1648, 0.1648, 0.0134], ["C", 0.3327, 0.4982, 0.0135], ["C", 0.498, 0.8341, 0.0095], ["C", 0.4974, 0.3332, 0.014], ["C", 0.6694, 0.6701, 0.0128], ["C", 0.8369, 0.0022, 0.0137], ["C", 0.6686, 0.168, 0.0122], ["C", 0.8327, 0.4984, 0.0139], ["C", 0.9995, 0.8308, 0.0131], ["C", 0.0019, 0.3339, 0.0118], ["Si", 0.1668, 0.6657, 0.0511], ["Si", 0.3337, 0.9994, 0.0523], ["Si", 0.1661, 0.1664, 0.0525], ["Si", 0.3328, 0.4998, 0.0523], ["Si", 0.4987, 0.8333, 0.0509], ["Si", 0.4992, 0.3332, 0.0528], ["Si", 0.6674, 0.6676, 0.0522], ["Si", 0.8341, 0.0004, 0.0526], ["Si", 0.6669, 0.1665, 0.0519], ["Si", 0.8335, 0.4998, 0.0526], ["Si", 0.9997, 0.8328, 0.0523], ["Si", 0.0004, 0.3337, 0.0518], ["C", 0.1667, 0.5, 0.0653], ["C", 0.3333, 0.8333, 0.0653], ["C", 0.1667, 1.0, 0.0653], ["C", 0.3333, 0.3333, 0.0653], ["C", 0.5, 0.6667, 0.0653], ["C", 0.5, 0.1667, 0.0653], ["C", 0.6667, 0.5, 0.0653], ["C", 0.8333, 0.8333, 0.0653], ["C", 0.6667, 1.0, 0.0653], ["C", 0.8333, 0.3333, 0.0653], ["C", 0.0, 0.6667, 0.0653], ["C", 0.0, 0.1667, 0.0653], ["Si", 0.1667, 0.5, 0.1047], ["Si", 0.3333, 0.8333, 0.1047], ["Si", 0.1667, 1.0, 0.1047], ["Si", 0.3333, 0.3333, 0.1047], ["Si", 0.5, 0.6667, 0.1047], ["Si", 0.5, 0.1667, 0.1047], ["Si", 0.6667, 0.5, 0.1047], ["Si", 0.8333, 0.8333, 0.1047], ["Si", 0.6667, 1.0, 0.1047], ["Si", 0.8333, 0.3333, 0.1047], ["Si", 0.0, 0.6667, 0.1047], ["Si", 0.0, 0.1667, 0.1047], ["C", 0.1667, 0.6667, 0.1178], ["C", 0.3333, 0.0, 0.1178], ["C", 0.1667, 0.1667, 0.1178], ["C", 0.3333, 0.5, 0.1178], ["C", 0.5, 0.8333, 0.1178], ["C", 0.5, 0.3333, 0.1178], ["C", 0.6667, 0.6667, 0.1178], ["C", 0.8333, 0.0, 0.1178], ["C", 0.6667, 0.1667, 0.1178], ["C", 0.8333, 0.5, 0.1178], ["C", 0.0, 0.8333, 0.1178], ["C", 0.0, 0.3333, 0.1178], ["Si", 0.1667, 0.6667, 0.157], ["Si", 0.3333, 0.0, 0.157], ["Si", 0.1667, 0.1667, 0.157], ["Si", 0.3333, 0.5, 0.157], ["Si", 0.5, 0.8333, 0.157], ["Si", 0.5, 0.3333, 0.157], ["Si", 0.6667, 0.6667, 0.157], ["Si", 0.8333, 0.0, 0.157], ["Si", 0.6667, 0.1667, 0.157], ["Si", 0.8333, 0.5, 0.157], ["Si", 0.0, 0.8333, 0.157], ["Si", 0.0, 0.3333, 0.157], ["C", 1.0, 0.5, 0.17], ["C", 0.1667, 0.8333, 0.17], ["C", 0.0, 0.0, 0.17], ["C", 0.1667, 0.3333, 0.17], ["C", 0.3333, 0.6667, 0.17], ["C", 0.3333, 0.1667, 0.17], ["C", 0.5, 0.5, 0.17], ["C", 0.6667, 0.8333, 0.17], ["C", 0.5, 1.0, 0.17], ["C", 0.6667, 0.3333, 0.17], ["C", 0.8333, 0.6667, 0.17], ["C", 0.8333, 0.1667, 0.17], ["Si", 1.0, 0.5, 0.2093], ["Si", 0.1667, 0.8333, 0.2093], ["Si", 0.0, 0.0, 0.2093], ["Si", 0.1667, 0.3333, 0.2093], ["Si", 0.3333, 0.6667, 0.2093], ["Si", 0.3333, 0.1667, 0.2093], ["Si", 0.5, 0.5, 0.2093], ["Si", 0.6667, 0.8333, 0.2093], ["Si", 0.5, 1.0, 0.2093], ["Si", 0.6667, 0.3333, 0.2093], ["Si", 0.8333, 0.6667, 0.2093], ["Si", 0.8333, 0.1667, 0.2093], ["C", 0.1667, 0.6667, 0.2224], ["C", 0.3333, 0.0, 0.2224], ["C", 0.1667, 0.1667, 0.2224], ["C", 0.3333, 0.5, 0.2224], ["C", 0.5, 0.8333, 0.2224], ["C", 0.5, 0.3333, 0.2224], ["C", 0.6667, 0.6667, 0.2224], ["C", 0.8333, 0.0, 0.2224], ["C", 0.6667, 0.1667, 0.2224], ["C", 0.8333, 0.5, 0.2224], ["C", 0.0, 0.8333, 0.2224], ["C", 0.0, 0.3333, 0.2224], ["H", 0.1667, 0.6667, 0.2447], ["H", 0.3333, 0.0, 0.2447], ["H", 0.1667, 0.1667, 0.2447], ["H", 0.3333, 0.5, 0.2447], ["H", 0.5, 0.8333, 0.2447], ["H", 0.5, 0.3333, 0.2447], ["H", 0.6667, 0.6667, 0.2447], ["H", 0.8333, 0.0, 0.2447], ["H", 0.6667, 0.1667, 0.2447], ["H", 0.8333, 0.5, 0.2447], ["H", 0.0, 0.8333, 0.2447], ["H", 0.0, 0.3333, 0.2447], ["Nb", 0.41, 0.2284, 0.7942], ["O", 0.8541, 0.6935, 0.6038], ["O", 0.4646, 0.7062, 0.8563], ["O", 0.334, 0.15, 0.604], ["O", 0.2658, 0.4481, 0.9021], ["Nb", 0.3362, 0.4829, 0.6317], ["O", 0.6645, 0.2779, 0.9215], ["O", 0.7936, 0.8696, 0.9173], ["O", 0.8301, 0.645, 0.966], ["Nb", 0.1587, 0.6608, 0.6309], ["O", 0.7387, 0.9373, 0.8635], ["O", 0.9313, 0.8356, 0.8715], ["O", 0.5025, 0.5368, 0.7423], ["O", 0.4255, 0.4206, 0.8536], ["Nb", 0.374, 0.4225, 0.7071], ["O", 0.0179, 0.8649, 0.7967], ["O", 0.1646, 0.9746, 0.6457], ["O", 0.5668, 0.3022, 0.8265], ["O", 0.5761, 0.8818, 0.7038], ["O", 0.2441, 0.1363, 0.8152], ["O", 0.4727, 0.0941, 0.7841], ["O", 0.0534, 0.1319, 0.7756], ["O", 0.6817, 0.334, 0.6053], ["Nb", 0.7668, 0.9924, 0.6348], ["O", 0.7827, 0.7866, 0.7518], ["O", 0.8473, 0.1548, 0.9657], ["O", 0.9197, 0.5165, 0.9039], ["O", 0.1694, 0.8333, 0.6031], ["O", 0.5027, 0.6297, 0.9181], ["Nb", 0.9264, 0.0096, 0.8803], ["Nb", 0.4365, 0.7749, 0.6781], ["Nb", 0.4787, 0.1905, 0.94], ["O", 0.1851, 0.3286, 0.9652], ["Nb", 0.8495, 0.6399, 0.8851], ["O", 0.3268, 0.035, 0.919], ["Nb", 0.8816, 0.0382, 0.9393], ["O", 0.1102, 0.9459, 0.7388], ["O", 0.1815, 0.3481, 0.6053], ["In", 0.7544, 0.0745, 0.7158], ["O", 0.3238, 0.2199, 0.761], ["In", 0.6792, 0.6878, 0.9441], ["O", 0.478, 0.003, 0.6039], ["In", 0.8418, 0.322, 0.6261], ["O", 0.8873, 0.1342, 0.9064], ["O", 0.666, 0.2036, 0.7044], ["Nb", 0.3337, 0.4562, 0.9395], ["O", 0.5401, 0.3866, 0.7036], ["Nb", 0.229, 0.8411, 0.7313], ["O", 0.8108, 0.5407, 0.8512], ["Nb", 0.9285, 0.7512, 0.7641], ["Nb", 0.6058, 0.6301, 0.7725], ["O", 0.3343, 0.821, 0.7603], ["O", 0.957, 0.0998, 0.7196], ["O", 0.4167, 0.3335, 0.9288], ["O", 0.8226, 0.9589, 0.8117], ["Nb", 0.1388, 0.9428, 0.9351], ["Nb", 0.9774, 0.8407, 0.6305], ["O", 0.9575, 0.4751, 0.9645], ["Nb", 0.612, 0.4856, 0.8363], ["O", 0.2139, 0.3568, 0.7301], ["O", 0.9978, 0.9861, 0.6031], ["Nb", 0.0287, 0.0405, 0.8085], ["Nb", 0.8159, 0.4596, 0.9375], ["O", 0.3848, 0.0343, 0.7223], ["O", 0.5033, 0.4459, 0.7959], ["O", 0.2748, 0.1907, 0.7048], ["O", 0.0284, 0.7865, 0.9148], ["O", 0.6506, 0.3472, 0.9677], ["O", 0.6499, 0.6067, 0.8743], ["O", 0.1641, 0.8463, 0.9663], ["O", 0.0268, 0.1056, 0.8487], ["O", 0.0369, 0.6856, 0.7435], ["O", 0.5017, 0.0491, 0.9643], ["O", 0.8547, 0.8864, 0.6512], ["O", 0.6025, 0.936, 0.6533], ["O", 0.0067, 0.9934, 0.9656], ["O", 0.3903, 0.6005, 0.6984], ["O", 0.3262, 0.1567, 0.9679], ["O", 0.0628, 0.058, 0.9158], ["O", 0.4784, 0.4974, 0.6051], ["Nb", 0.3491, 0.0242, 0.6301], ["O", 0.8521, 0.181, 0.6532], ["O", 0.3386, 0.3899, 0.6638], ["Nb", 0.6415, 0.8435, 0.8309], ["O", 0.5421, 0.7609, 0.7834], ["O", 0.7787, 0.587, 0.7794], ["O", 0.1683, 0.5188, 0.6496], ["O", 0.0087, 0.6849, 0.6465], ["Nb", 0.4915, 0.1937, 0.6986], ["Nb", 0.5193, 0.9456, 0.7783], ["O", 0.6763, 0.0401, 0.7568], ["O", 0.6805, 0.8588, 0.6038], ["O", 0.703, 0.8656, 0.9661], ["Nb", 0.4437, 0.5627, 0.8802], ["O", 0.324, 0.6162, 0.9629], ["O", 0.3193, 0.8311, 0.6483], ["O", 0.6604, 0.6764, 0.8193], ["O", 0.8245, 0.1467, 0.6023], ["O", 0.2645, 0.7645, 0.7003], ["O", 0.0032, 0.5055, 0.6037], ["Nb", 0.1355, 0.1439, 0.7347], ["O", 0.5052, 0.5177, 0.9675], ["O", 0.7295, 0.5612, 0.9186], ["O", 0.5554, 0.9481, 0.8179], ["O", 0.4621, 0.1411, 0.66], ["O", 0.3048, 0.6495, 0.6035], ["O", 0.4585, 0.6658, 0.6486]]}, "definitions": "The barrier for holes is the channel's valence edge less the insulator's, and that for electrons is the insulator's conduction edge less the channel's. By our own rule, the glass's valence edge passes over one filled level for every 20 anions, which in oxides usually puts it 0.2 to 0.7 eV under the highest, and with nitrogen can put it further. Its conduction edge passes over up to as many empty levels that are spread over fewer than ten atoms.", "run_times": ["r²SCAN and HSE06 on the channel's crystal (8 atoms): 8 s on 16 vCPUs (Intel Xeon).", "melt, quench and vibrations of the glass with PET-MAD, 6 runs (102 atoms): 1,873 to 2,025 s each on 4 vCPUs (AMD EPYC).", "r²SCAN relaxation of the glass in the DFT code, 6 runs (102 atoms): 203 to 1,631 s each on 16 vCPUs (Intel Xeon).", "levels of the glass in the DFT code, once with HSE06 and twice with dielectric-dependent PBE0, 6 runs (102 atoms): 338 to 811 s each on 16 vCPUs (AMD EPYC, Intel Xeon).", "melt and quench of the insulator on the channel with PET-MAD, 10 runs (275 atoms): 1,117 to 1,747 s each on 16 vCPUs (AMD EPYC, Intel Xeon).", "r²SCAN relaxation of the stack in the DFT code, 10 runs (371 atoms): 229 to 821 s each on 16 vCPUs (AMD EPYC, Intel Xeon)."]}